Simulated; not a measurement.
{"formula": "C2H3ClCu2N4S", "space_group": "C2/c", "property": "refractive index and optical absorption", "method": {"name": "r²SCAN+rVV10 by independent particles, moved to HSE06's gap, without excitons, local fields, phonons or spin–orbit coupling", "program": "dft", "known_error": "In our tests on 54 crystals with direct gaps over 1.2 eV, it missed the refractive index measured below the gap by 3% on average, while Abbe numbers were about a quarter too high, and absorption near the edge was often only half the measured."}, "notes": ["Local fields, which are strong in a molecule or a molecular ion, would lower the index most along its bonds, and can halve the birefringence.", "The onsets share the error of HSE06's gap. In our tests on 80 compounds of Cu or Ag, HSE06 missed the measured gap by 0.35 eV on average, and was usually too narrow.", "Coordinates of k are in the reciprocal axes of the conventional cell.", "The remaining notes are on the crystal's structure and ground state.", "r²SCAN+rVV10 puts Cu's and Ag's filled d levels too high, so such a compound's gap is typically 0.6 to 1.1 eV too narrow, and can close."], "structure": {"cell": {"a": 11.388, "b": 6.917, "c": 17.15, "beta": 102.66}, "sites": [["Cu", "8f", 0.1365, 0.118, 0.0025], ["Cu", "8f", 0.1363, 0.2768, 0.8099], ["C", "8f", 0.0986, 0.3307, 0.4004], ["C", "8f", 0.1901, 0.1318, 0.6505], ["N", "8f", 0.009, 0.2028, 0.6521], ["N", "8f", 0.0116, 0.1477, 0.5793], ["N", "8f", 0.12, 0.1952, 0.6982], ["N", "8f", 0.1251, 0.0963, 0.5767], ["H", "8f", 0.0011, 0.3455, 0.3816], ["H", "8f", 0.1232, 0.1807, 0.4149], ["H", "8f", 0.1324, 0.4252, 0.4511], ["S", "8f", 0.156, 0.4021, 0.3143], ["Cl", "8f", 0.2212, 0.3709, 0.087]], "relaxed_in": "r²SCAN+rVV10", "starting_structure": "a measured one from the Crystallography Open Database"}, "values": {"refractive_index_at_long_wavelengths": 1.92, "electronic_permittivity": 3.68, "refractive_index_at_589_nm": 1.98, "refractive_index_at_589_nm_by_polarisation": {"along b": 1.85, "at 25° from c": 2.01, "at 38° from a": 2.07}, "birefringence_at_long_wavelengths": 0.2, "birefringence_at_589_nm": 0.225, "abbe_number": 19, "onset_of_direct_absorption_at_1_per_μm_eV": 3.89, "onset_above_band_gap_eV": 0.07, "onset_of_direct_absorption_at_10_per_μm_eV": 3.94, "direct_absorption_at_589_nm_per_μm": 0, "efficiency_of_an_ideal_solar_cell_0.5_μm_thick_by_direct_absorption_percent": 0.1}, "ground_state": {"method": "r²SCAN+rVV10", "program": "dft", "energy_above_hull_meV_per_atom": 311, "magnetic_order": "none"}, "notes_on_the_results": {"notes": ["Every transition is moved up by 1.38 eV, which makes the least direct gap 3.88 eV, as in HSE06. The band gap in HSE06 is 3.82 eV, and without phonons nothing is absorbed between the two.", "The transition across r²SCAN+rVV10's least direct gap, at the zone-boundary point k = (1, 0, 0), is weak: its Kane energy 2|p|²/m is 0.07 eV, as a mean over polarisations. That is summed over the 2 transitions within about 0.03 eV of the lowest. No transition at that point up to 3.0 eV higher has a mean Kane energy of 1 eV. But absorption is strong just above that gap, so the transition across the least direct gap doesn't describe the edge.", "The polarisations' onsets lie close together: their spread, from where one reaches 1 per μm to where all do, is 0.04 eV.", "Up to 11 eV, the mean ε₂, smoothed by 0.1 eV, has peaks of 3.0 at 5.1 eV, 1.3 at 6.9 eV, 4.0 at 8.4 eV and 3.4 at 8.9 eV."]}, "run_times": {"this_property": ["HSE06 single point with band energies (52 atoms, 15 k-points, bands at 7 k-points): 38 s on 32 vCPUs (AMD EPYC).", "r²SCAN+rVV10 single point with independent-particle optics (52 atoms, 30 k-points, 310 bands, k·p interpolation between the k-points): 49 s on 16 vCPUs (AMD EPYC).", "r²SCAN+rVV10 single point with independent-particle optics (52 atoms, 30 k-points, 1 k-point for the optics, 79 empty bands): 45 s on 16 vCPUs (AMD EPYC).", "Together these used 45 vCPU-minutes."]}}